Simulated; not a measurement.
{"formula": "Zr3Fe2", "space_group": "P4/mmm", "property": "altermagnetism and spin splitting", "method": {"name": "r²SCAN", "program": "dft", "known_error": "Its classing of a given order agreed with a second analysis for all 137 antiferromagnets in our tests, so it is as sure as the calculated order and structure."}, "notes": ["The remaining notes are on the crystal's structure and ground state.", "r²SCAN puts the magnetic metals Cr, Fe and Co too low in energy beside many of their compounds, so one that has been made can seem unstable, most of all where that element is among its competing phases.", "r²SCAN can give a metal moments that are too large, or that the real one lacks, and can choose the wrong order."], "structure": {"cell": {"a": 3.229, "c": 16.908}, "sites": [["Zr", "1a", 0, 0, 0], ["Zr", "1d", 0.5, 0.5, 0.5], ["Zr", "2g", 0, 0, 0.1853], ["Zr", "2g", 0, 0, 0.3701], ["Fe", "2h", 0.5, 0.5, 0.093], ["Fe", "2h", 0.5, 0.5, 0.28]], "relaxed_in": "r²SCAN", "starting_structure": "a guess, made by putting other elements into a known structure and scaling its cell"}, "values": {"is_altermagnet": false, "largest_spin_moment_within_a_sphere_μB": 1.66}, "ground_state": {"method": "r²SCAN", "program": "dft", "energy_above_hull_meV_per_atom": 112, "magnetic_order": "antiferromagnetic"}, "notes_on_the_results": {"notes": ["In the calculated order, spins are opposed in all of the Fe1–Fe1 pairs at 3.15 Å and in all of the Fe1–Fe2 pairs at 3.16 Å. An element's sites are numbered as they come in the structure. The real crystal's pattern can be another.", "It isn't an altermagnet, since a translation takes one spin's atoms to the other's, which makes the two spins' bands the same at every k-point. None of the orders that were searched is one."]}}